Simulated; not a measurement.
{"property": "core-level binding energies and their shifts (XPS)", "surface": "amorphous Al₂O₃ with 7.2 OH per nm²", "species": "tBuNH2 (tert-butylamine), adsorbed whole. Its N is bonded to 1 Al of the surface.", "structure_from": "r²SCAN+rVV10 in our DFT code relaxed it, after a search with a learned potential. It's the lowest structure found in which the adsorbate stays whole, and its reactions, which may lead lower, weren't searched for. In that functional it lies at -1.47 eV from the clean slab and the free adsorbate.", "series": ["Core levels after adsorption of ammonia and the primary amines, RNH2, on amorphous Al₂O₃ with 7.2 OH per nm², changing the group R", "Core levels after adsorption of tBuNH2 on hydroxylated amorphous oxides, changing the oxide"], "slab": "The slab was cut from a glass that the learned potential PET-MAD-S 1.6 quenched from the melt, and that r²SCAN+rVV10 relaxed to zero stress. Its lower part is held, and carries three split water molecules. That potential placed the water, and annealed the slab, and r²SCAN+rVV10 then chose among several forms. Here its cell has 36 Al, 61 O, 25 H, 4 C and N in all, on 1.11 nm², which makes 0.90 of the added species per nm². This is one patch of 1.1 nm² of one glass, whose sites differ from each other and from other patches'. The clean face is metastable, as a rearranged form of a slab of 111 atoms lies about 1.0 eV lower in r²SCAN+rVV10.", "definition": "A binding energy is the energy that takes one electron out of that atom's core shell, with the other electrons relaxed and the nuclei held, as in the main line of an X-ray photoelectron spectrum (XPS). It counts from the clean face's vacuum level, with the substrate's own lines held where they are on the clean face, as spectra are aligned in practice. A measured spectrum counts from the sample's Fermi level, and so lies several eV lower, so it's the distances between the lines here, the substrate's included, that compare with one. A shift is this line less the other, so that a positive one is a higher binding energy. Its initial-state part is the change in the depth of the shell's Kohn–Sham level without a hole, and its final-state part is the rest, which is negative where the hole is better screened. Satellites, multiplets and vibrations are left out.", "method": "Plane-wave PAW DFT in VASP 6.6.1, in r²SCAN, HSE06 and PBEsol, all on that one structure, with a cutoff of 450 eV, real-space projectors, Gaussian smearing of 0.05 eV, the Γ point, and the Coulomb kernel cut off across the vacuum. The PAW files are Al_GW, O, H, C and N_GW. Each energy is the difference of two self-consistent total energies, with and without the hole (ΔSCF). The hole is spherical and has no spin, and the rest of the core is frozen. The runs have no spin. The electron leaves the slab. Our own classical correction turns the thin slab, with a hole in every cell, into a thick solid with one hole. It treats the hole as a charge in a layered dielectric (after Komsa and Pasquarello, Phys. Rev. Lett. 110, 095505, 2013), whose permittivity is the slab's own answer to a field in r²SCAN. With a hole the bands' fillings are held, with few or no empty bands, so VASP's warnings of too few bands and of their order are expected. The energy is minimised until a step gains under 3 meV, or for at most 16 steps (twice, if those still gain over 30), in PBEsol from the ground state's orbitals, and then in each other functional from the last one's. That aims at the state which grows out of the ground state, though where the hole pulls an empty level down, electrons can drift into it. Charges are Bader's, from critic2, and count the hole's own. They're only a rough guide to a shift, since a hole makes its atom's basin swell, and the border between two atoms of one element moves easily. So a species' gain of Bader electrons overstates what the hole draws from the slab, most of all where its atom is bonded to the surface. A bond here is a distance within about 0.4 Å of the sum of two covalent radii.", "scale": "The calculation gives only differences, so each functional is made to match one measured line of each element, which no shift depends on: N 1s at 405.52 eV in NH3 gas (as given by Jana and Herbert, 2023); C 1s at 290.84 eV in CH4 gas (as given by Wang and Chong, 2025); Al 2p3/2 at 72.7 eV from the Fermi level in aluminium (as given by Preobrajenski et al., 2021), with HSE06 made to match r²SCAN on AlCl3 gas instead; O 1s at 539.9 eV in H2O gas (as given by Ozaki et al., 2016). ", "known_errors": "Our lab check was on OH, water and small molecules on oxides, half of them on TiO₂. r²SCAN missed 14 measured shifts between two lines of one element in one sample by 0.30 eV on average, or 11% of their mean size (HSE06 by 0.31 eV and PBEsol by 0.29 eV), and by 1.1 at most, and had the right sign in 14 of the 14 of 0.2 eV or more. It missed 4 distances between lines of unlike elements by 0.34 eV on average, or 0.16% (HSE06 by 0.26 eV and PBEsol by 0.53 eV), and by 0.5 at most. That met our own marks. The scale of Al is set in a metallic crystal, and carries over to other materials less well. On such scales r²SCAN's binding energies of gases were off from measurements by -0.1 to +0.1 eV for Sn, -1.2 to -0.3 eV for Ti, -1.1 to -0.3 eV for Cr, +0.3 to +0.4 eV for Fe and +0.2 to +0.9 eV for Co (at most 0.3%), and no other element was tested. A distance between such a line and another element's has that error too, and shifts between like compounds should be surer. On the molecules by which we chose the PAW files, r²SCAN's shifts differed on average from those of all-electron PySCF, whose whole core relaxes, by 0.04 eV for N (1%; 8 molecules; 0.02 eV in the final-state part alone), 0.05 eV for C (1%; 10 molecules; 0.03 eV in the final-state part alone), 0.15 eV for Al (6%; 6 molecules; 0.09 eV in the final-state part alone) and 0.03 eV for O (2%; 8 molecules; 0.05 eV in the final-state part alone). In tests on a few insulators and semiconductors, a line moved by 0.03 eV on average and 0.16 at most with the holes twice as far apart, at the same coverage (21 holes, in PBEsol); by 0.03 eV on average and 0.10 at most with a thicker slab (9 holes, in PBEsol); by 0.01 eV on average and 0.08 at most with a finer k-mesh (15 holes, in PBEsol); by 0.03 eV on average and 0.13 at most with a cutoff of 600 eV and exact projectors (9 holes, in r²SCAN). Between our thin slabs of one compound, the distance of the substrate's own lines from each other varies by up to about 0.4 eV (0.7 in SrTiO₃). No shift of a surface species from a free molecule was checked against measurements, and such a one also has the error of the face's vacuum level. The lines are for this coverage, and include the field of the species in the other cells. In three PBEsol tests outside metals, a quarter of the coverage moved a line by 0.14 to 0.37 eV, or 14 to 27% of the species' change to the vacuum level. A line also depends on its structure: bonds 0.02 Å shorter moved one molecule's Hf 4f by 0.22 eV.", "substrate": {"about": "Its own lines are of a hole on one atom near the clean slab's middle, which is only 5 Å under its outermost atoms, moved by their initial-state shifts to the mean of that element's atoms there.", "binding_energy_eV": {"Al 2p3/2": {"r²SCAN": 79.2, "HSE06": 79.16, "PBEsol": 78.93}, "O 1s": {"r²SCAN": 536.03, "HSE06": 535.99, "PBEsol": 536.04}}, "standard_deviation_of_those_atoms'_levels_in_r²SCAN_eV": {"Al": 0.38, "O": 0.44}, "electronic_permittivity_in_the_slab's_middle_in_r²SCAN": 2.8, "change_of_the_vacuum_level_from_the_clean_face's_in_r²SCAN_eV": -0.82}, "lines": [{"line": "N 1s", "atom": "N1", "which_is": "N in tBuNH2, bonded to 2 H and C, and to Al of the surface", "atoms_like_it_with_itself": 1, "bond_lengths_ang": {"H": [1.02, 1.02], "C": [1.5], "surface Al": [2.07]}, "height_over_the_clean_face's_outermost_heavy_atom_ang": 0.2, "binding_energy_eV": {"r²SCAN": 405.68, "HSE06": 405.74, "PBEsol": 405.64}, "shifts": [{"from": "free tBuNH2's N bonded to 2 H and C", "eV": {"r²SCAN": 1.15, "HSE06": 1.2, "PBEsol": 1.07}, "initial-state_part_in_r²SCAN_eV": 2.27, "final-state_part_in_r²SCAN_eV": -1.12}], "in_r²SCAN": {"bader_charge_without_and_with_the_hole_e": [-1.3, -1.31], "species'_gain_of_bader_electrons_with_the_hole": 0.11, "correction_for_the_hole's_images_already_included_eV": 3.06}}, {"line": "C 1s", "atom": "C2", "which_is": "C in tBuNH2, bonded to N and 3 C", "atoms_like_it_with_itself": 1, "bond_lengths_ang": {"N": [1.5], "C": [1.52, 1.52, 1.53]}, "height_over_the_clean_face's_outermost_heavy_atom_ang": 1.0, "binding_energy_eV": {"r²SCAN": 292.03, "HSE06": 292.13, "PBEsol": 292.07}, "shifts": [{"from": "free tBuNH2's C bonded to N and 3 C", "eV": {"r²SCAN": 0.55, "HSE06": 0.58, "PBEsol": 0.46}, "initial-state_part_in_r²SCAN_eV": 1.44, "final-state_part_in_r²SCAN_eV": -0.89}], "in_r²SCAN": {"bader_charge_without_and_with_the_hole_e": [0.39, -0.72], "species'_gain_of_bader_electrons_with_the_hole": 0.1, "correction_for_the_hole's_images_already_included_eV": 3.15}}, {"line": "C 1s", "atom": "C3", "which_is": "C in tBuNH2, bonded to 3 H and C", "atoms_like_it_with_itself": 3, "bond_lengths_ang": {"H": [1.09, 1.09, 1.09], "C": [1.52]}, "height_over_the_clean_face's_outermost_heavy_atom_ang": 0.8, "binding_energy_eV": {"r²SCAN": 290.58, "HSE06": 290.62, "PBEsol": 290.53}, "shifts": [{"from": "free tBuNH2's C bonded to 3 H and C", "eV": {"r²SCAN": 0.23, "HSE06": 0.26, "PBEsol": 0.14}, "initial-state_part_in_r²SCAN_eV": 1.12, "final-state_part_in_r²SCAN_eV": -0.89}], "in_r²SCAN": {"bader_charge_without_and_with_the_hole_e": [-0.03, -1.12], "species'_gain_of_bader_electrons_with_the_hole": 0.08, "range_of_the_like_atoms'_initial-state_shifts_from_this_one_eV": [-0.13, 0.12], "correction_for_the_hole's_images_already_included_eV": 3.13}}, {"line": "Al 2p3/2", "atom": "Al4", "which_is": "surface Al bonded to 5 O, and to N of the species", "atoms_like_it_with_itself": 1, "bond_lengths_ang": {"O": [1.83, 1.88, 1.9, 1.95, 2.16], "species N": [2.07]}, "height_over_the_clean_face's_outermost_heavy_atom_ang": -1.9, "binding_energy_eV": {"r²SCAN": 79.83, "HSE06": 79.81, "PBEsol": 79.53}, "shifts": [{"from": "the substrate's own line", "eV": {"r²SCAN": 0.63, "HSE06": 0.65, "PBEsol": 0.6}, "initial-state_part_in_r²SCAN_eV": 0.58, "final-state_part_in_r²SCAN_eV": 0.05}], "in_r²SCAN": {"bader_charge_without_and_with_the_hole_e": [2.51, 2.92], "correction_for_the_hole's_images_already_included_eV": 2.8}}], "agreement_of_the_functionals": {"shifts_whose_sign_they_agree_on": 4, "shifts_whose_sign_they_disagree_on": 0, "their_mean_span": "0.11 eV, or 16% of the shifts' mean size"}, "clean_face's_top_atoms'_binding_energies_in_r²SCAN_eV": ["Al bonded to 5 O, 1.4 Å deep: 79.40", "Al bonded to 5 O, 3.2 Å deep: 79.84", "Al bonded to 6 O, 2.8 Å deep: 79.67", "Al bonded to 4 O, 3.0 Å deep: 79.31"], "structure": {"about": "In Å, with z along the outward normal. The atoms with lines are numbered, and the rest of the species and the slab's nearest atoms follow.", "cell_ang": [[10.363, 0.0, 0.0], [-0.074, 10.699, 0.0], [0.0, 0.0, 25.0]], "atoms": ["N1 0.00 0.00 0.00", "C2 -1.09 -0.54 0.87", "C3 -1.20 -2.04 0.65", "Al4 0.39 -0.06 -2.03", "C -2.39 0.15 0.49", "C -0.74 -0.24 2.33", "H -1.45 -2.24 -0.39", "H -0.25 -2.52 0.91", "H -1.98 -2.46 1.29", "H -3.17 -0.10 1.21", "H -2.27 1.24 0.49", "H -2.74 -0.16 -0.50", "H 0.21 -0.70 2.60", "H -1.51 -0.63 3.00", "H -0.66 0.84 2.50", "H 0.08 1.00 0.20", "H 0.89 -0.39 0.32", "O 1.45 -1.56 -2.03", "O -1.17 -1.00 -2.53", "O 1.77 1.12 -1.51", "O -0.71 1.46 -2.57", "H -0.32 -3.92 -0.60", "O 1.41 0.25 -3.91", "H 1.53 2.00 -1.15", "H -4.26 2.14 -0.19", "O -3.69 0.87 -2.58", "Al -2.04 0.44 -3.12", "O 0.44 -4.18 -1.12", "O -4.18 2.90 -0.76", "Al 2.38 -1.34 -3.63", "Al -7.59 1.31 -3.03", "O -2.09 -3.77 -2.94", "O 1.29 3.71 -0.63", "Al -1.14 -2.34 -3.68", "Al -0.12 2.77 -3.56", "O 0.51 -2.55 -4.24", "O -4.55 -1.95 -2.64", "O 2.86 -3.20 -0.09", "Al 1.99 -3.20 -1.58", "O -6.66 -0.22 -2.93", "Al -4.93 -0.35 -3.14"]}, "run_times": ["the ground state of a slab in VASP, in PBEsol and then r²SCAN and then HSE06, with its answer to a field (127 atoms): 1,006 s on 16 vCPUs (AMD EPYC).", "a core hole of a slab in VASP, in PBEsol and then r²SCAN and then HSE06, 4 runs (127 atoms): 452 to 709 s each on 16 vCPUs (AMD EPYC, Intel Xeon)."]}